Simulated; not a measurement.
{"property": "migration barrier of a dopant or an impurity", "host": "MgO", "host_structure": "rock-salt", "guest": "P", "defect": "interstitial P", "charge": 3, "unpaired_electrons": 0, "choice_of_charge": "A rough first look in r²SCAN tried the charges +5, +3, +1 and −1. This one was taken as the lowest of those over part of the gap. It needn't be the stable one at a given Fermi level.", "definition": "The highest point of the lowest path that was found on which the guest can travel without end in at least one direction, counted from the defect's lowest form (a form is a relaxed local minimum), at a fixed charge and spin. As for diffusion in equilibrium, the path needn't pass through that form, though a guest that starts there has to get out of it first. The guest may take a host atom's site while that atom stays beside it (within 3.3 Å for the lowest form, unless the path has a lower one, and about 4.7 Å on the way, or 0.3 Å more in the larger cell). It leaves out the energy to form the defect, and any trapping at others.", "method": "Plane-wave PAW DFT in our DFT code, on the host's r²SCAN lattice, with the supercell fixed and all atoms free. Forms were relaxed from many starts and joined by climbing-image elastic bands, in r²SCAN at 420 eV, in 128 sites with one mean-value k-point. The search then went on from its low forms and hops in 250 sites with the Γ point. In all it took 71 relaxations and 37 bands in r²SCAN. r²SCAN's barrier is from single points on the deciding structures, at 520 eV with one mean-value k-point. HSE06's adds to each of those the change from r²SCAN to HSE06 in the 128-site cell, where both relaxed the forms and the bands. HSE06 had no search of its own. The barrier has no spin polarisation. Single points at 420 eV, with the searches' k-points, then tested the lowest form and the highest saddle against r²SCAN's triplet and, if that lay under 2.5 eV above, against a start with opposite spins. Warnings about magnetism can come from those. A charged cell has a uniform background, and no correction, which would nearly cancel in a barrier. There is no zero-point, thermal, spin–orbit or added dispersion term.", "known_errors": "Against measured barriers of interstitials, r²SCAN missed 13 in covalent semiconductors, mostly silicon, by 0.11 eV on average (at worst 0.75 too low); 5 of H, Li and He in TiO₂, SnO₂ and In₂O₃ by 0.42 eV on average (at worst 1.15 too low); and 10 loosely measured ones, most in nitrides, by 0.43 eV on average (at worst 1.15 too low). HSE06 did about as well. None was of a halogen or in HfO₂, ZrO₂ or Al₂O₃, and a measured barrier can include trapping or be along a harder direction. The search can miss a lower form or path. A second one, with other random starts and twice the effort, moved 3 of 97 barriers by over 0.1 eV. VASP, on the same structures, came within 0.02 eV of 18 r²SCAN barriers of closed-shell defects in hosts with a gap, on average, and 0.11 at worst.", "migration_barrier_eV": {"r2SCAN": 1.87, "HSE06": 1.85}, "r2SCAN_barrier_is_for_travel": "in all three dimensions", "directions": {"about": "These are r²SCAN's as relaxed, and those by extent count from form A. Directions and planes are in the conventional cell, and stand for their equivalents, which together may span more dimensions than one path does. All but the lowest had a lighter search, and so are upper bounds.", "r2SCAN_barriers_by_extent_of_travel_eV": {"in all three dimensions": 1.87}}, "path": {"about": "Structures and energies here are r²SCAN's as relaxed, before the final single points, and energies count from form A. A letter stands for all of a form's copies by symmetry, and a hop may be taken either way. Up to five of the lowest forms are listed, with those on the path. Other atoms than those named may lie well off their sites.", "forms": {"A": {"r2SCAN_energy_eV": 0.0, "is": "P 0.8 Å from a site of Mg, with a displaced Mg atom 2.2 Å from it. Nearest to the guest are 3 O at 1.61 Å."}}, "hops": [{"hop": 1, "between": ["A", "A"], "largest_moves": "P by 1.7 Å, Mg by 1.2 Å and Mg by 1.2 Å", "r2SCAN_energies_along_it_eV": [0.0, 0.92, 1.62, 1.75, 1.87, 1.74, 1.58, 0.93, 0.0], "is_the_highest": true}, {"hop": 2, "between": ["A", "A"], "largest_moves": "Mg by 1.6 Å and P by 0.9 Å", "r2SCAN_energies_along_it_eV": [0.0, 0.48, 1.36, 1.8, 1.51, 0.37, 0.0]}], "a_sequence_of_hops_that_repeats": [1, 2], "at_the_highest_saddle": "Nearest to the guest are 3 O at 1.56 to 1.64 Å."}, "r2SCAN_as_relaxed_by_sites_in_the_supercell_eV": {"128": 1.86, "250": 1.87, "128, for the larger cell's form and saddle": 1.87}, "structures": {"about": "The cells are the host's r²SCAN ones. The atoms are those within 4.5 Å of the guest, in Å from it, as r²SCAN relaxed them. The saddle needn't lie beside the lowest form.", "space_group": "Fm-3m (225)", "conventional_cell_ang": [[4.204, 0.0, 0.0], [0.0, 4.204, 0.0], [0.0, 0.0, 4.204]], "supercell_ang": [[0.0, 10.511, 10.511], [10.511, 0.0, 10.511], [10.511, 10.511, 0.0]], "lowest_form": ["P 0.00 0.00 0.00", "O -1.57 0.25 0.25", "O 0.25 -1.57 0.25", "O 0.25 0.25 -1.57", "Mg 1.26 1.26 1.26", "Mg -1.84 -1.84 0.44", "Mg -1.84 0.44 -1.84", "Mg 0.44 -1.84 -1.84", "O 0.46 0.46 2.75", "O 2.75 0.46 0.46", "O 0.46 2.75 0.46", "O -1.69 -1.69 -1.69", "Mg 0.45 -1.63 2.67", "Mg -1.64 0.45 2.67", "Mg 2.67 -1.64 0.45", "Mg -1.63 2.67 0.45", "Mg 2.67 0.45 -1.64", "Mg 0.45 2.67 -1.64", "O -1.63 -1.63 2.51", "O -1.63 2.51 -1.63", "O 2.51 -1.63 -1.63", "Mg 0.44 -3.85 0.44", "Mg -3.85 0.44 0.44", "Mg 0.44 0.44 -3.85", "O 2.54 -1.64 2.54", "O -1.64 2.54 2.54", "O 2.54 2.54 -1.64", "Mg 0.34 2.78 2.78", "Mg 2.78 0.34 2.78", "Mg 2.78 2.78 0.34", "O -3.79 -1.65 0.44", "O -1.65 -3.79 0.44", "O 0.44 -3.79 -1.65", "O -3.79 0.44 -1.65", "O -1.65 0.44 -3.79", "O 0.44 -1.65 -3.79", "O 2.46 2.46 2.46", "Mg -1.68 -3.80 -1.68", "Mg -3.80 -1.68 -1.68", "Mg -1.68 -1.68 -3.80"], "highest_saddle": ["P 0.00 0.00 0.00", "O -0.20 1.10 1.10", "O 1.07 -1.06 0.66", "O 1.07 0.66 -1.06", "O -0.65 -1.53 -1.53", "Mg -1.00 -1.78 0.98", "Mg -1.00 0.98 -1.78", "Mg 1.77 1.11 1.11", "Mg 1.42 -1.53 -1.54", "Mg -2.91 0.74 0.74", "Mg -0.68 0.79 3.01", "Mg -0.68 3.01 0.79", "O -2.85 -1.37 0.75", "O -2.85 0.75 -1.37", "O -0.71 -1.35 2.87", "O -0.71 2.87 -1.36", "Mg -2.80 -1.39 -1.39", "O 1.50 0.77 2.99", "O 1.50 2.99 0.77", "Mg 1.39 -1.33 2.96", "Mg 1.39 2.96 -1.33", "O 3.58 0.75 0.75", "O -0.70 -3.59 0.75", "O -0.70 0.75 -3.60", "Mg -0.72 -3.54 -1.41", "Mg -0.72 -1.41 -3.55", "O 3.43 -1.32 -1.32", "Mg 3.62 -1.34 0.75", "Mg 3.62 0.75 -1.35", "Mg 1.39 -3.61 0.74", "Mg 1.39 0.74 -3.61", "O 1.41 -3.50 -1.33", "O 1.41 -1.33 -3.50", "O -2.76 0.74 2.82", "O -2.76 2.82 0.74", "O -0.68 2.90 2.90", "Mg -2.86 -1.35 2.91", "Mg -2.86 2.91 -1.35", "Mg 1.41 2.96 2.96"]}, "warnings_in_any_run_including_those_set_aside": {"cutoff_below_recommended": "The cutoff of 420 eV is below the recommended 500 eV.", "lost_moment": "An atom or the cell lost its initial magnetic moment."}, "run_times": ["a first look at one charge, with several r²SCAN relaxations side by side, in our DFT code (129 atoms): 452 s on 16 vCPUs (AMD EPYC).", "a stretch of the search, which is many r²SCAN relaxations and elastic bands, in our DFT code, 3 runs (129 to 251 atoms): 2,028 to 7,973 s each on 16 vCPUs (AMD EPYC, Intel Xeon).", "r²SCAN single point, in our DFT code, 2 runs (129 atoms): 27 to 76 s each on 16 vCPUs (AMD EPYC).", "r²SCAN single point, at the higher cutoff and on the finer mesh, in our DFT code, 3 runs (251 atoms): 51 to 60 s each on 16 vCPUs (AMD EPYC).", "relaxations in r²SCAN and then in HSE06, in our DFT code (129 atoms): 107 s on 16 vCPUs (AMD EPYC).", "elastic bands in r²SCAN and then in HSE06, with their ends' relaxations, in our DFT code, 2 runs (129 atoms): 540 to 761 s each on 16 vCPUs (AMD EPYC).", "HSE06 single point, in our DFT code (129 atoms): 86 s on 16 vCPUs (AMD EPYC).", "r²SCAN single points that test a closed shell against spin-polarised states, in our DFT code (251 atoms): 192 s on 16 vCPUs (AMD EPYC).", "r²SCAN and HSE06 single points that test a closed shell against spin-polarised states, in our DFT code, 2 runs (129 atoms): 238 to 311 s each on 16 vCPUs (AMD EPYC)."]}